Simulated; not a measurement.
{"formula": "La4AuGa", "space_group": "P2_1/m", "property": "Mössbauer parameters", "of": {"nucleus": "197Au"}, "method": {"name": "r²SCAN", "program": "dft", "known_error": "Those of linear gold(I) were 11 to 38% too small, and those of square-planar gold(III) up to 1.9 mm/s off, most of all where the measured one is near zero. These runs use the DFT code's usual PAW data, as the ground state did."}, "notes": ["The hyperfine field rests on the calculated magnetic order, leaves out its orbital and dipolar parts, which can be as large, and isn't given as a value. It has hardly been tested at this nucleus, and may be several times off.", "Spin–orbit coupling is left out, which can move the gradients at and beside Au. In our tests it moved some heavy elements' by next to nothing, and Bi's in Bi₂Se₃ by over half.", "The gradients are those of the magnetic state, whose order, uneven filling of the orbitals or slight distortion can give a site a gradient or an asymmetry that the structure's symmetry forbids.", "The line was fitted to shifts from −1.47 to +2.45 mm/s, so one outside that range may be further off."], "caution": "The crystal's structure or ground state is in some doubt; see the notes after the results.", "values": {"sites": {"Au": {"isomer_shift_mm_per_s": null, "quadrupole_splitting_mm_per_s": 3.04, "Vzz_1e21_V_per_m2": 28.5, "asymmetry": 0.18, "Vzz_axis": "at 46° to its shortest bond (to La)", "contact_hyperfine_field_T": null}}}, "structure": {"cell": {"a": 6.06, "b": 6.76, "c": 9.173, "beta": 103.9}, "sites": [["La", "2e", 0.1986, 0.25, 0.0524], ["La", "2e", 0.6919, 0.25, 0.66], ["La", "4f", 0.2242, 0.5148, 0.6905], ["Au", "2e", 0.662, 0.25, 0.9817], ["Ga", "2e", 0.2635, 0.25, 0.3976]], "relaxed_in": "r²SCAN", "starting_structure": "a calculated one from the Alexandria database"}, "ground_state": {"method": "r²SCAN", "program": "dft", "energy_above_hull_meV_per_atom": 85, "magnetic_order": "ferromagnetic", "kind_of_order_is_decided_in_this_method": false}, "notes_on_the_results": {"notes": ["The parameters are for atoms at rest. Velocities are for the γ ray of 77.3 keV. The splitting has the sign of eQVzz, for the ground level's tabulated quadrupole moment Q of +547 mb (Stone, IAEA, INDC(NDS)-0833, 2021).", "At Au the isomer shift comes out as +7.00 mm/s.", "At Au the calculation gives a contact hyperfine field of −3.6 T, counted as positive along the crystal's net spin moment.", "By Löwdin's projections in the DFT code, Au's d orbitals hold 9.57 electrons, and dxy + dx²−y² − (dxz + dyz)/2 − dz² is +0.03, with z along the axis of Vzz. These counts move charge from anions to cations, so they compare only between sites with like neighbours, and to about 0.03 electron. A positive imbalance makes Vzz more positive, but uneven p orbitals, which aren't counted, often outweigh it.", "The isomer shift is against a source in Pt, from the density at the nucleus by a straight line that is fitted to the measured shifts of 12 sites. It misses those by nearly a fifth of their range, so the shift isn't given as a value.", "The remaining notes are on the crystal's structure and ground state.", "Started from a learned potential's guess instead, DFT relaxes the crystal into another form, with space group P2_1/m and 29.77 Å³ per atom, which is 32 meV per atom lower, and which the energy above the hull doesn't count.", "DFT often gives a metal weak moments that the real one lacks, so this one's may not be real."]}, "run_times": {"this_property": ["r²SCAN single point with electric field gradients (12 atoms, 528 k-points, spin-polarised): 3.5 min on 16 vCPUs (Intel Xeon).", "r²SCAN single point with electric field gradients on a coarser k-mesh as a check (12 atoms, 240 k-points, spin-polarised): 4.7 min on 16 vCPUs (Intel Xeon).", "r²SCAN single point (12 atoms, 240 k-points, spin-polarised): 1.9 min on 16 vCPUs (AMD EPYC).", "Together these used 2.7 vCPU-hours."]}}